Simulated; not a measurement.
{"formula": "NiAgIn", "space_group": "Cmcm", "property": "relaxed structure and formation energy", "method": {"name": "r²SCAN", "program": "dft", "known_error": "On alloys and other crystals with few anions or none in our tests, it missed measured formation enthalpies by 0.05 eV per atom and volumes by 1.5% on average. Its competing phases and elements may have used any of our builds. Put on one zero, their energies agreed within 0.13 meV per atom in nine of ten, but about one magnetic run in fifty ended in another state."}, "notes": ["A learned potential took the relaxation's first steps, and DFT finished it. No distortion of lower symmetry was looked for, except any that an order of spins or orbitals brings, so the crystal may be unstable against one.", "The hull is built from a list of measured and predicted phases of these elements, in the same method. Most of those were relaxed by a learned potential and then loosely by DFT, which in a few left the potential's cell as it was.", "In our tests the cohesive energies of 22 transition metals missed by 0.4 eV per atom on average, and a compound carries its elements' errors in proportion.", "The states at the Fermi level are averaged over about 0.1 eV.", "The formation energy is relative to ferromagnetic fcc Ni, fcc Ag and tetragonal In.", "Our list of phases has no other structure of this formula, so none was compared."], "values": {"formation_energy_eV_per_atom": -0.043, "energy_above_hull_meV_per_atom": 105, "cohesive_energy_eV_per_atom": 3.35, "band_gap_eV": 0.0, "states_at_fermi_level_per_eV_per_atom": 0.46, "unenhanced_sommerfeld_coefficient_mJ_per_K2_per_mol_of_atoms": 1.08, "density_g_per_cm3": 9.72, "volume_Å3_per_atom": 16.03, "magnetic_order": "none", "dimensions_of_bonding": 3, "is_polar": false, "nearest_neighbours_Å": {"Ni–In": 2.64, "Ni–Ag": 2.74}, "neighbours": {"Ni": "6 In (2 at 2.64 and 4 at 2.71 Å), 2 Ag at 2.74 Å and 4 Ni (2 at 2.80 and 2 at 3.05 Å) [anticuboctahedron]", "Ag": "2 Ni at 2.74 Å, 6 Ag (4 at 2.81 and 2 at 3.05 Å) and 4 In (2 at 2.88 and 2 at 3.14 Å) [anticuboctahedron]", "In": "6 Ni (2 at 2.64 and 4 at 2.71 Å), 4 Ag (2 at 2.88 and 2 at 3.14 Å) and 2 In at 3.05 Å"}, "lowest_mixture_of_other_formulas": [{"formula": "NiIn", "space_group": "P6/mmm", "share_of_atoms": 0.667, "formation_energy_eV_per_atom": -0.222, "structure_is_from": "the Materials Project"}, {"formula": "Ag", "share_of_atoms": 0.333}], "energy_above_that_mixture_meV_per_atom": 105}, "structure": {"cell": {"a": 3.048, "b": 14.361, "c": 4.393}, "sites": [["Ni", "4c", 0, 0.0607, 0.25], ["Ag", "4c", 0, 0.7195, 0.25], ["In", "4c", 0, 0.4103, 0.25]], "relaxed_in": "r²SCAN", "before_relaxation": {"source": "a calculated one from the Alexandria database", "space_group": "Cmcm", "cell": {"a": 3.1, "b": 14.429, "c": 4.468}, "sites": [["Ni", "4c", 0, 0.0603, 0.25], ["Ag", "4c", 0, 0.7199, 0.25], ["In", "4c", 0, 0.4096, 0.25]]}}, "notes_on_the_results": {"notes": ["No lower state came from starting with parallel or opposed spins."]}, "run_times": {"relaxation_and_ground_state": ["The learned potential PET-OMat, first guess at the structure, which DFT may not use (6 atoms): 10 s on 4 vCPUs (AMD EPYC).", "r²SCAN single point, 9 runs: from 8 s (6 atoms, 336 k-points, spin-polarised, light settings) to 49 s (12 atoms, 168 k-points, spin-polarised, light settings) on 4 vCPUs, summing to 2.8 min.", "r²SCAN single point, 3 runs (12 atoms, spin-polarised, light settings): from 8 s (168 k-points) to 27 s (192 k-points) on 16 vCPUs, summing to 47 s.", "r²SCAN relaxation (6 atoms, 400 k-points, 6 steps): 11 s on 4 vCPUs (AMD EPYC).", "r²SCAN relaxation (6 atoms, 972 k-points, 4 steps): 13 s on 16 vCPUs (Intel Xeon).", "r²SCAN single point with band energies (6 atoms, 450 k-points, bands at 375 k-points): 6 s on 16 vCPUs (AMD EPYC).", "Together these used 30 vCPU-minutes."]}}